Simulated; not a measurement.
{"formula": "RaBi2F8", "space_group": "C2/m", "property": "refractive index and optical absorption", "method": {"name": "r²SCAN by independent particles, moved to HSE06's gap, without excitons, local fields, phonons or spin–orbit coupling", "program": "dft", "known_error": "In our tests on 54 crystals with direct gaps over 1.2 eV, it missed the refractive index measured below the gap by 3% on average, while Abbe numbers were about a quarter too high, and absorption near the edge was often only half the measured."}, "notes": ["If p, d or f levels of Bi form a band edge, spin–orbit coupling mixes them, which can brighten a weak or forbidden transition, though not one that parity forbids, and can shrink the spread between polarisations.", "The onsets share the error of HSE06's gap. In our tests on 56 compounds of Tl, Pb or Bi, HSE06 without spin–orbit coupling missed the measured gap by 0.5 eV on average, and was usually too wide.", "Coordinates of k are in the reciprocal axes of the conventional cell.", "The remaining notes are on the crystal's structure and ground state.", "Nearly all the compounds of Ra from which the hull is built are copies of like elements' compounds, so a missing competing phase is likelier than usual.", "Without spin–orbit coupling, the gap in r²SCAN of a compound of Pb, Bi or Po can be far wider than the real one, as it is in PbTe and Bi₂Te₃.", "With spin–orbit coupling a gap in r²SCAN is usually too narrow, so it needn't be nearer the real one than the gap without."], "caution": "Some of these results are doubtful; see the notes after them.", "values": {"refractive_index_at_long_wavelengths": 1.74, "electronic_permittivity": 3.04, "refractive_index_at_589_nm": 1.77, "refractive_index_at_589_nm_by_polarisation": {"at 44° from a": 1.76, "along b": 1.77, "at 35° from c": 1.77}, "birefringence_at_long_wavelengths": 0.016, "birefringence_at_589_nm": 0.016, "abbe_number": 44, "onset_of_direct_absorption_at_1_per_μm_eV": 6.23, "onset_above_band_gap_eV": 0.55, "onset_of_direct_absorption_at_10_per_μm_eV": 6.3, "direct_absorption_at_589_nm_per_μm": 0, "efficiency_of_an_ideal_solar_cell_0.5_μm_thick_by_direct_absorption_percent": 0.0}, "structure": {"cell": {"a": 7.224, "b": 10.941, "c": 4.418, "beta": 99.84}, "sites": [["Ra", "2a", 0, 0, 0], ["Bi", "4h", 0, 0.3247, 0.5], ["F", "4g", 0, 0.2569, 0], ["F", "4i", 0.3906, 0, 0.2181], ["F", "8j", 0.1862, 0.138, 0.5603]], "relaxed_in": "r²SCAN", "starting_structure": "a guess, made by putting other elements into another crystal's structure, with its cell estimated from like compounds, by learned potentials and a fit to DFT's volumes"}, "ground_state": {"method": "r²SCAN", "program": "dft", "energy_above_hull_meV_per_atom": 0, "magnetic_order": "none"}, "notes_on_the_results": {"notes": ["Every transition is moved up by 0.84 eV, which makes the least direct gap 5.74 eV, as in HSE06. The band gap in HSE06 is 5.68 eV, and without phonons nothing is absorbed between the two.", "The transition across r²SCAN's least direct gap, at a point near k = (0.15, 0, −0.51), is forbidden or nearly so: its Kane energy 2|p|²/m is under 0.01 eV. The first transition at that point whose mean Kane energy is 1 eV or more lies 0.66 eV higher.", "Direct absorption that is under 1 per μm, but can still matter in a thick piece, begins at the least direct gap of 5.74 eV.", "Some polarisation reaches 1 per μm at 6.06 eV, and at 6.42 eV all of them do, a spread of 0.37 eV. The first polarisation lies at 39° from c and the last along b, 90° apart. In between, the strongest absorption falls back to 1.6 per μm, at 6.20 eV.", "Up to 13 eV, the mean ε₂, smoothed by 0.1 eV, has peaks of 1.4 at 6.4 eV, 3.8 at 7.2 eV and 4.1 at 9.2 eV.", "Spin–orbit coupling, which is left out, narrows the least direct gap by 0.82 eV, and may move the onsets by as much."]}, "run_times": {"this_property": ["HSE06 single point with band energies (11 atoms, 36 k-points, bands at 6 k-points): 9 s on 16 vCPUs (AMD EPYC).", "r²SCAN single point with independent-particle optics, 2 runs (11 atoms, 96 k-points): 12 s (1 k-point for the optics, 28 empty bands) and 3.3 min (42 empty bands, k·p interpolation between the k-points) on 4 vCPUs (AMD EPYC).", "Together these used 16 vCPU-minutes."]}}